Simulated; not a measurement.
{"formula": "Co(NH3)2Cl2", "space_group": "C2/m", "property": "infrared spectrum", "method": {"name": "r²SCAN+U+rVV10 (U = 2.3 eV on Co), from the harmonic vibrations at Γ and the Born charges, with those charges from Berry phases, and with the electronic permittivity in HSE06", "program": "dft", "known_error": "In our tests of r²SCAN on 200 measured infrared and Raman lines of 41 crystals, half of the frequencies were within 1.6% and nine in ten within 7%, soft ones worst, but no intensity was compared with a measurement; none of those tests was on a magnet."}, "notes": ["In our tests HSE06's electronic permittivity was 5% below the measured one in MnO, and 7 to 25% below PBEsol+U's in four oxides.", "By symmetry, the optical modes are 19Ag + 14Bg, seen in Raman spectra alone; and 13Au + 17Bu, seen in infrared spectra alone.", "Only a few kinds of bond are examined in naming a mode's motion, so it may also stretch others.", "The lines are at their harmonic, transverse frequencies. Stability away from Γ wasn't calculated. Intensities are areas, averaged over directions and for a mole of the formula as it's written. A relative one has the largest as 100, and is null where symmetry forbids the line. Brackets give the direction of the field that is absorbed. Only the main shares of the kinetic energy are given.", "Harmonic stretches of bonds to H lie several per cent above the real ones.", "The remaining notes are on the crystal's structure and ground state.", "In our tests on oxides, the gap in r²SCAN with a U missed measured ones by 0.5 eV on average, and was about as often too wide as too narrow.", "r²SCAN+U+rVV10 can choose the wrong magnetic order, or give one to a crystal that really has none.", "With a U, an order of the d orbitals can distort a crystal far more than it really does."], "caution": "Some of these results are doubtful; see the notes after them.", "structure": {"cell": {"a": 11.181, "b": 7.393, "c": 7.931, "beta": 134.55}, "sites": [["Co", "4i", 0.2461, 0, 0.495], ["N", "4i", 0.2326, 0, 0.22], ["N", "4i", 0.2352, 0, 0.747], ["H", "4i", 0.3471, 0, 0.276], ["H", "4i", 0.3502, 0, 0.9168], ["H", "8j", 0.1691, 0.1094, 0.1118], ["H", "8j", 0.1721, 0.1094, 0.7304], ["Cl", "8j", 0.0342, 0.259, 0.2827]], "relaxed_in": "r²SCAN+U+rVV10 (U = 2.3 eV on Co)", "starting_structure": "a measured one, of the deuterated compound, from the Crystallography Open Database"}, "values": {"infrared_active_lines": 30, "strongest_line_cm-1": 1254, "its_intensity_km_per_mol": 572, "total_intensity_km_per_mol": 2952, "highest_polar_longitudinal_frequency_cm-1": 3524, "lines": [{"frequency_cm-1": 68, "symmetry": "Bg", "relative_intensity": null, "raman_active": true, "kinetic_energy": "H 88%", "motion": "turns NH₃ groups"}, {"frequency_cm-1": 82, "symmetry": "Au (∥ b)", "relative_intensity": 0, "raman_active": false, "kinetic_energy": "Cl 66%, N 24%"}, {"frequency_cm-1": 83, "symmetry": "Ag", "relative_intensity": null, "raman_active": true, "kinetic_energy": "Co 58%, Cl 27%"}, {"frequency_cm-1": 84, "symmetry": "Ag", "relative_intensity": null, "raman_active": true, "kinetic_energy": "Cl 59%, N 21%, Co 15%"}, {"frequency_cm-1": 87, "symmetry": "Bg", "relative_intensity": null, "raman_active": true, "kinetic_energy": "Cl 31%, Co 26%, N 22%"}, {"frequency_cm-1": 108, "symmetry": "Ag", "relative_intensity": null, "raman_active": true, "kinetic_energy": "Co 64%, N 27%"}, {"frequency_cm-1": 122, "symmetry": "Bg", "relative_intensity": null, "raman_active": true, "kinetic_energy": "Cl 84%"}, {"frequency_cm-1": 134, "symmetry": "Ag", "relative_intensity": null, "raman_active": true, "kinetic_energy": "Cl 34%, N 30%, Co 27%"}, {"frequency_cm-1": 135, "symmetry": "Bg", "relative_intensity": null, "raman_active": true, "kinetic_energy": "Cl 92%"}, {"frequency_cm-1": 136, "symmetry": "Au (∥ b)", "relative_intensity": 8, "raman_active": false, "kinetic_energy": "Cl 48%, H 43%"}, {"frequency_cm-1": 145, "symmetry": "Au (∥ b)", "relative_intensity": 0, "raman_active": false, "kinetic_energy": "H 53%, Co 24%, Cl 15%"}, {"frequency_cm-1": 147, "symmetry": "Bg", "relative_intensity": null, "raman_active": true, "kinetic_energy": "N 57%, H 29%", "motion": "shifts NH₃ groups"}, {"frequency_cm-1": 150, "symmetry": "Bu (⊥ b)", "relative_intensity": 6, "raman_active": false, "kinetic_energy": "Co 47%, Cl 27%, N 15%"}, {"frequency_cm-1": 155, "symmetry": "Au (∥ b)", "relative_intensity": 3, "raman_active": false, "kinetic_energy": "Cl 44%, Co 22%, H 21%"}, {"frequency_cm-1": 169, "symmetry": "Bg", "relative_intensity": null, "raman_active": true, "kinetic_energy": "H 45%, Co 45%"}, {"frequency_cm-1": 169, "symmetry": "Bu (⊥ b)", "relative_intensity": 6, "raman_active": false, "kinetic_energy": "N 37%, Cl 28%, Co 20%"}, {"frequency_cm-1": 173, "symmetry": "Bu (⊥ b)", "relative_intensity": 3, "raman_active": false, "kinetic_energy": "N 47%, Cl 25%, H 17%", "motion": "shifts NH₃ groups"}, {"frequency_cm-1": 184, "symmetry": "Ag", "relative_intensity": null, "raman_active": true, "kinetic_energy": "Cl 92%"}, {"frequency_cm-1": 188, "symmetry": "Bu (⊥ b)", "relative_intensity": 0, "raman_active": false, "kinetic_energy": "Cl 75%"}, {"frequency_cm-1": 191, "symmetry": "Au (∥ b)", "relative_intensity": 0, "raman_active": false, "kinetic_energy": "H 54%, Cl 27%, N 19%"}, {"frequency_cm-1": 202, "symmetry": "Bg", "relative_intensity": null, "raman_active": true, "kinetic_energy": "Cl 53%, H 28%, Co 18%"}, {"frequency_cm-1": 206, "symmetry": "Au (∥ b)", "relative_intensity": 31, "raman_active": false, "kinetic_energy": "Cl 50%, N 29%"}, {"frequency_cm-1": 212, "symmetry": "Bu (⊥ b)", "relative_intensity": 25, "raman_active": false, "kinetic_energy": "Cl 51%, N 30%"}, {"frequency_cm-1": 217, "symmetry": "Ag", "relative_intensity": null, "raman_active": true, "kinetic_energy": "N 53%, Cl 28%, H 18%", "motion": "shifts NH₃ groups"}, {"frequency_cm-1": 241, "symmetry": "Ag", "relative_intensity": null, "raman_active": true, "kinetic_energy": "Cl 49%, N 38%"}, {"frequency_cm-1": 246, "symmetry": "Au (∥ b)", "relative_intensity": 0, "raman_active": false, "kinetic_energy": "H 61%, N 32%"}, {"frequency_cm-1": 256, "symmetry": "Bg", "relative_intensity": null, "raman_active": true, "kinetic_energy": "N 41%, H 37%, Cl 22%"}, {"frequency_cm-1": 373, "symmetry": "Bu (⊥ b)", "relative_intensity": 0, "raman_active": false, "kinetic_energy": "N 76%, H 17%", "motion": "shifts NH₃ groups"}, {"frequency_cm-1": 383, "symmetry": "Ag", "relative_intensity": null, "raman_active": true, "kinetic_energy": "N 78%, H 16%", "motion": "shifts NH₃ groups"}, {"frequency_cm-1": 433, "symmetry": "Ag", "relative_intensity": null, "raman_active": true, "kinetic_energy": "N 55%, Co 33%", "motion": "shifts NH₃ groups"}, {"frequency_cm-1": 438, "symmetry": "Bu (⊥ b)", "relative_intensity": 2, "raman_active": false, "kinetic_energy": "N 56%, Co 32%", "motion": "shifts NH₃ groups"}, {"frequency_cm-1": 565, "symmetry": "Bg", "relative_intensity": null, "raman_active": true, "kinetic_energy": "H 83%, N 17%", "motion": "turns NH₃ groups"}, {"frequency_cm-1": 599, "symmetry": "Bu (⊥ b)", "relative_intensity": 0, "raman_active": false, "kinetic_energy": "H 86%", "motion": "turns NH₃ groups"}, {"frequency_cm-1": 600, "symmetry": "Au (∥ b)", "relative_intensity": 28, "raman_active": false, "kinetic_energy": "H 80%, N 18%", "motion": "turns NH₃ groups"}, {"frequency_cm-1": 612, "symmetry": "Au (∥ b)", "relative_intensity": 0, "raman_active": false, "kinetic_energy": "H 87%", "motion": "turns NH₃ groups"}, {"frequency_cm-1": 633, "symmetry": "Ag", "relative_intensity": null, "raman_active": true, "kinetic_energy": "H 90%", "motion": "turns NH₃ groups"}, {"frequency_cm-1": 652, "symmetry": "Ag", "relative_intensity": null, "raman_active": true, "kinetic_energy": "H 89%", "motion": "turns NH₃ groups"}, {"frequency_cm-1": 654, "symmetry": "Bu (⊥ b)", "relative_intensity": 18, "raman_active": false, "kinetic_energy": "H 83%, N 15%", "motion": "turns NH₃ groups"}, {"frequency_cm-1": 672, "symmetry": "Bg", "relative_intensity": null, "raman_active": true, "kinetic_energy": "H 82%", "motion": "turns NH₃ groups"}, {"frequency_cm-1": 1253, "symmetry": "Ag", "relative_intensity": null, "raman_active": true, "kinetic_energy": "H 84%, N 16%", "motion": "bends NH₃ groups"}, {"frequency_cm-1": 1254, "symmetry": "Bu (⊥ b)", "relative_intensity": 100, "raman_active": false, "kinetic_energy": "H 84%, N 16%", "motion": "bends NH₃ groups"}, {"frequency_cm-1": 1280, "symmetry": "Bu (⊥ b)", "relative_intensity": 2, "raman_active": false, "kinetic_energy": "H 84%, N 16%", "motion": "bends NH₃ groups"}, {"frequency_cm-1": 1307, "symmetry": "Ag", "relative_intensity": null, "raman_active": true, "kinetic_energy": "H 85%", "motion": "bends NH₃ groups"}, {"frequency_cm-1": 1602, "symmetry": "Bg", "relative_intensity": null, "raman_active": true, "kinetic_energy": "H 95%", "motion": "bends NH₃ groups"}, {"frequency_cm-1": 1619, "symmetry": "Au (∥ b)", "relative_intensity": 0, "raman_active": false, "kinetic_energy": "H 95%", "motion": "bends NH₃ groups"}, {"frequency_cm-1": 1623, "symmetry": "Bg", "relative_intensity": null, "raman_active": true, "kinetic_energy": "H 96%", "motion": "bends NH₃ groups"}, {"frequency_cm-1": 1634, "symmetry": "Au (∥ b)", "relative_intensity": 23, "raman_active": false, "kinetic_energy": "H 95%", "motion": "bends NH₃ groups"}, {"frequency_cm-1": 1640, "symmetry": "Bu (⊥ b)", "relative_intensity": 36, "raman_active": false, "kinetic_energy": "H 95%", "motion": "bends NH₃ groups"}, {"frequency_cm-1": 1652, "symmetry": "Ag", "relative_intensity": null, "raman_active": true, "kinetic_energy": "H 95%", "motion": "bends NH₃ groups"}, {"frequency_cm-1": 1681, "symmetry": "Bu (⊥ b)", "relative_intensity": 5, "raman_active": false, "kinetic_energy": "H 95%", "motion": "bends NH₃ groups"}, {"frequency_cm-1": 1701, "symmetry": "Ag", "relative_intensity": null, "raman_active": true, "kinetic_energy": "H 95%", "motion": "bends NH₃ groups"}, {"frequency_cm-1": 3392, "symmetry": "Bu (⊥ b)", "relative_intensity": 46, "raman_active": false, "kinetic_energy": "H 98%", "motion": "stretches N–H symmetrically"}, {"frequency_cm-1": 3395, "symmetry": "Ag", "relative_intensity": null, "raman_active": true, "kinetic_energy": "H 98%", "motion": "stretches N–H symmetrically"}, {"frequency_cm-1": 3396, "symmetry": "Ag", "relative_intensity": null, "raman_active": true, "kinetic_energy": "H 98%", "motion": "stretches N–H symmetrically"}, {"frequency_cm-1": 3400, "symmetry": "Bu (⊥ b)", "relative_intensity": 15, "raman_active": false, "kinetic_energy": "H 98%", "motion": "stretches N–H symmetrically"}, {"frequency_cm-1": 3478, "symmetry": "Au (∥ b)", "relative_intensity": 0, "raman_active": false, "kinetic_energy": "H 92%", "motion": "stretches N–H antisymmetrically"}, {"frequency_cm-1": 3478, "symmetry": "Bg", "relative_intensity": null, "raman_active": true, "kinetic_energy": "H 92%", "motion": "stretches N–H antisymmetrically"}, {"frequency_cm-1": 3481, "symmetry": "Bg", "relative_intensity": null, "raman_active": true, "kinetic_energy": "H 92%", "motion": "stretches N–H antisymmetrically"}, {"frequency_cm-1": 3484, "symmetry": "Au (∥ b)", "relative_intensity": 57, "raman_active": false, "kinetic_energy": "H 92%", "motion": "stretches N–H antisymmetrically"}, {"frequency_cm-1": 3505, "symmetry": "Ag", "relative_intensity": null, "raman_active": true, "kinetic_energy": "H 92%", "motion": "stretches N–H antisymmetrically"}, {"frequency_cm-1": 3506, "symmetry": "Bu (⊥ b)", "relative_intensity": 18, "raman_active": false, "kinetic_energy": "H 92%", "motion": "stretches N–H antisymmetrically"}, {"frequency_cm-1": 3511, "symmetry": "Ag", "relative_intensity": null, "raman_active": true, "kinetic_energy": "H 92%", "motion": "stretches N–H antisymmetrically"}, {"frequency_cm-1": 3513, "symmetry": "Bu (⊥ b)", "relative_intensity": 81, "raman_active": false, "kinetic_energy": "H 92%", "motion": "stretches N–H antisymmetrically"}]}, "ground_state": {"method": "r²SCAN+U+rVV10", "program": "dft", "energy_above_hull_meV_per_atom": 0, "magnetic_order": "antiferromagnetic"}, "notes_on_the_results": {"notes": ["The second strongest line, at 3513 cm⁻¹, is 81% as strong as the strongest, so a small error could make them change places.", "The Born charges, as means over directions and each element's atoms, are 1.97 for Co, −0.84 for N, 0.34 for H and −1.17 for Cl. A line's dipole needn't follow from the mean Born charges, since their principal values run from 1.64 to 2.35 for Co and from −1.45 to −0.80 for Cl.", "The remaining notes are on the crystal's structure and ground state.", "The crystal's structure is within 0.1 Å of space group Imma.", "The crystal's relaxation began in space group Imma with 22 atoms in the primitive cell, and didn't keep that symmetry.", "The lowest calculated mixture of competing phases rests on the fitted energy of Co, with which that metal's compounds are usually off by 0.1 eV for each of its atoms, and seldom by over 0.3. Alloys and other metal-rich compounds of Co are left out in r²SCAN+U+rVV10, and one of them might lower the mixture."]}, "run_times": {"this_property": ["r²SCAN+U+rVV10 finite-difference Γ-point phonons with their ground state (44 atoms, 3×3×3 k-mesh, spin-polarised): 32 min on 16 vCPUs (Intel Xeon).", "r²SCAN+U+rVV10 single point with Berry-phase polarisation, 39 runs (44 atoms, 3×3×3 k-mesh, spin-polarised): 11 to 51 s each on 16 vCPUs, summing to 19 min.", "HSE06 single point (44 atoms, 8 k-points, spin-polarised): 38 s on 16 vCPUs (Intel Xeon).", "HSE06 DFPT permittivity and Born charges with their ground state (44 atoms, 8 k-points, further k-points of its own for the field's response, spin-polarised): 2.8 min on 32 vCPUs (AMD EPYC).", "Together these used 15 vCPU-hours."]}}